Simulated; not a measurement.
{"formula": "Ag3Br4", "space_group": "I4_1/amd", "property": "optical response and colour of a metal", "method": {"name": "r²SCAN+rVV10", "program": "dft", "known_error": "In our tests on 21 metals, its reflectance near 633 nm missed the measured one by 4 percentage points in the median, but by 19 to 28 in copper, TiN and AuAl₂, and in an earlier test by 38 in VN."}, "notes": ["The spectrum is that of independent particles, without local fields or spin–orbit coupling. The free electrons' damping isn't calculated, but taken as 0.1 eV. The transitions between bands are smeared by 0.1 eV, and their lifetimes, which would smooth peaks and dips, are left out.", "A reflectance is a flat surface's at normal incidence, and the colour is that of its mirror reflection in daylight. They and ε are means over polarisations. The film is free-standing and has that mean ε, and the sunlight is AM1.5G. The sphere is far smaller than the wavelength, and a value for a range is a mean over photon energy. The dip is the lowest clear local minimum from 390 to 750 nm, and its place is only rough.", "r²SCAN+rVV10 puts the filled d bands of Ag too high, so any transitions from them begin too low, in a true metal by some tenths of an eV.", "The lowest plasmon is taken as the first energy at which ε₁ rises through zero with an ε₂ under 2, or under 5 if that zero is sharp. The strongest peak of energy loss can lie far higher. Over 8 eV ε₁ often grazes zero, so the plasmon can be many eV wide, and another zero could have counted. Its energy hasn't been tested against measurement."], "caution": "The crystal's structure or ground state is in some doubt; see the notes after the results.", "structure": {"origin_choice": 2, "cell": {"a": 7.735, "c": 12.714}, "sites": [["Ag", "4a", 0, 0.75, 0.125], ["Ag", "8d", 0, 0, 0.5], ["Br", "16h", 0, 0.0069, 0.2608]], "relaxed_in": "r²SCAN+rVV10", "starting_structure": "a calculated one from the Open Quantum Materials Database"}, "values": {"unscreened_plasma_energy_of_free_electrons_eV": 1.94, "least_unscreened_plasma_energy_over_polarisations_eV": 0.48, "polarisation_of_plasmon_and_onset": "across c", "lowest_plasmon_eV": 14.11, "interband_onset_eV": null, "reflectance_percent": {"450 nm": 10, "550 nm": 8, "633 nm": 12, "650 nm": 12}, "permittivity_at_633_nm": {"ε1": 2.2, "ε2": 1.4}, "dip_in_reflectance": {"wavelength_nm": 570, "reflectance_percent": 7}, "interband_ε2": {"0.5 eV": 2.7, "0.75 eV": 2.8, "1 eV": 6.7, "1.25 eV": 2.9, "1.5 eV": 1.5, "2 eV": 1.2, "3 eV": 0.6, "5 eV": 2.3}, "colour_CIELAB": {"L*": 35, "a*": 7, "b*": -4, "C*": 8}, "sunlight_absorbed_by_an_opaque_piece_percent": 80, "daylight_through_a_10_nm_film_percent": 91, "width_of_hyperbolic_range_eV": 0.11, "absorption_of_a_small_sphere_in_water_um2_per_um3": {"400 to 700 nm": 6.7, "700 to 1350 nm": 14}, "mean_interband_ε2_from_800_to_2500_nm": 3.5}, "ground_state": {"method": "r²SCAN+rVV10", "program": "dft", "energy_above_hull_meV_per_atom": 32, "magnetic_order": "none"}, "notes_on_the_results": {"notes": ["The free electrons' plasma energy is 1.94 eV (2.3 across c and 0.5 along c). The plasmon is given for light polarised across c, where the crystal conducts best. That polarisation's ε₁ first rises through zero at 0.83 eV, but with an ε₂ of 5.8 that is too damped to count as a plasmon. The lowest zero that is sharp, or has little loss, is the plasmon at 14.11 eV.", "Up to 8 eV, the mean ε₂ of the transitions between bands has local peaks of 6.7 at 1.0 eV, 0.97 at 2.7 eV and 6.2 at 6.8 eV. For light polarised across c, the ε₂ of the transitions between bands is already over 1 at 0.3 eV, the lowest energy that is looked at, so no onset is given. But it falls under 1 higher up. Counting only energies below 5 eV, it stays there longest from 2.54 eV, and that stretch ends at 3.78 eV. A clear window, in which it stays under 1 just above the plasmon, is looked for only where the plasmon lies under 5 eV.", "Between 0.5 and 5 eV, a small sphere of it in water absorbs with its most prominent peak at 1.40 eV, where its cross-section for each volume is 21 μm² per μm³ and ε is −1.3 + 3.2i for the polarisation that absorbs most. The sphere's plasmon needs ε₁ near −3.5 and a small ε₂.", "From 0.57 eV to 0.68 eV the crystal is hyperbolic: ε₁ is negative for one polarisation and positive for another, and in both larger in size than ε₂. The loss matters least at 0.59 eV, where ε is −9.9 + 6.6i across c and 1.5 + 0.95i along c. Its lower end is set by the positive ε₁, and just beyond it ε is 1.2 + 1.2i along c. Its upper end is set by the negative ε₁, and just beyond it ε is −5.4 + 5.7i across c.", "The remaining notes are on the crystal's structure and ground state.", "The crystal's relaxation began in space group Imma with 14 atoms in the primitive cell, and ended within 0.03 Å of the higher symmetry of space group I4_1/amd.", "The crystal lies 32 meV per atom above another structure of this formula, one built by analogy with a form of Ag₃Br₂F₂, in space group C2/m.", "By the formula's charges, there are holes on its Ag or its anions, which r²SCAN+rVV10 may spread too far. So the real crystal may have moments or a gap, as most other salts with such holes do in our calculations."]}, "run_times": {"this_property": ["r²SCAN+rVV10 single point with independent-particle optics (14 atoms, 180 k-points, 90-point k-mesh for the optics, 190 bands, k·p interpolation between the k-points): 88 s on 16 vCPUs (Intel Xeon)."]}}